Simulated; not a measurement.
{"formula": "Cd5(BO3)3Cl", "space_group": "Cm", "property": "Raman spectrum", "method": {"name": "harmonic modes at Γ, from force constants, Born charges and Raman tensors by perturbation theory in r²SCAN, with Placzek's formula for a powder's areas at 532 nm and 300 K, off resonance", "program": "The DFT code, with our own scripts for the modes, their symmetries and their areas", "known_error": "In our tests on 40 insulators, half of 110 measured Raman lines were met within 1.4%, and nine in ten within 7%; the line of largest area was the one that is measured strongest in 8 of 10 crystals (whose spectra we took from memory), and no efficiency was set against a measured one."}, "notes": ["Strongest means of largest area. Widths aren't calculated, and a narrow line may stand taller.", "Only a few kinds of bond are examined in naming a mode's motion, so it may also stretch others.", "Stability away from Γ wasn't calculated.", "The remaining notes are on the crystal's structure and ground state.", "The gap of an oxide of Zn, Cd, In or tetravalent Sn in r²SCAN is often half the real one."], "caution": "Some of these results are doubtful; see the notes after them.", "values": {"lines_allowed_by_symmetry": 51, "strongest_line_cm-1": 54, "strongest_line_percent_of_area": 10, "strongest_line_efficiency_1e-9_per_cm_per_sr": 22, "total_efficiency_1e-9_per_cm_per_sr": 220, "lines": [{"frequency_cm-1": 47, "symmetry": "A′", "area_percent_of_strongest": null, "kinetic_energy_and_motion": "Cd 71%, O 23%"}, {"frequency_cm-1": 54, "symmetry": "A″", "area_percent_of_strongest": 100, "kinetic_energy_and_motion": "Cd 59%, O 38%"}, {"frequency_cm-1": 64, "symmetry": "A″", "area_percent_of_strongest": 18, "kinetic_energy_and_motion": "Cd 87%"}, {"frequency_cm-1": 65, "symmetry": "A″", "area_percent_of_strongest": 29, "kinetic_energy_and_motion": "Cd 66%, O 30%"}, {"frequency_cm-1": 72, "symmetry": "A′", "area_percent_of_strongest": 19, "kinetic_energy_and_motion": "Cd 77%"}, {"frequency_cm-1": 83, "symmetry": "A″", "area_percent_of_strongest": 9, "kinetic_energy_and_motion": "Cd 93%"}, {"frequency_cm-1": 85, "symmetry": "A′", "area_percent_of_strongest": 26, "kinetic_energy_and_motion": "Cd 93%"}, {"frequency_cm-1": 109, "symmetry": "A′", "area_percent_of_strongest": 21, "kinetic_energy_and_motion": "Cd 62%, O 25%"}, {"frequency_cm-1": 115, "symmetry": "A″", "area_percent_of_strongest": 18, "kinetic_energy_and_motion": "Cd 75%, O 20%"}, {"frequency_cm-1": 117, "symmetry": "A′", "area_percent_of_strongest": 28, "kinetic_energy_and_motion": "Cd 71%, O 27%"}, {"frequency_cm-1": 123, "symmetry": "A″", "area_percent_of_strongest": 19, "kinetic_energy_and_motion": "O 63%, Cd 34%"}, {"frequency_cm-1": 132, "symmetry": "A″", "area_percent_of_strongest": 59, "kinetic_energy_and_motion": "Cd 59%, O 35%"}, {"frequency_cm-1": 140, "symmetry": "A′", "area_percent_of_strongest": 81, "kinetic_energy_and_motion": "Cd 49%, Cl 40%"}, {"frequency_cm-1": 159, "symmetry": "A″", "area_percent_of_strongest": 13, "kinetic_energy_and_motion": "Cd 70%, O 24%"}, {"frequency_cm-1": 160, "symmetry": "A′", "area_percent_of_strongest": 40, "kinetic_energy_and_motion": "Cd 48%, Cl 38%"}, {"frequency_cm-1": 170, "symmetry": "A′", "area_percent_of_strongest": 45, "kinetic_energy_and_motion": "Cd 72%, O 25%"}, {"frequency_cm-1": 187, "symmetry": "A″", "area_percent_of_strongest": 5, "kinetic_energy_and_motion": "O 75%; stretches Cd–O"}, {"frequency_cm-1": 198, "symmetry": "A′", "area_percent_of_strongest": 81, "kinetic_energy_and_motion": "O 70%; stretches Cd–O"}, {"frequency_cm-1": 211, "symmetry": "A″", "area_percent_of_strongest": 28, "kinetic_energy_and_motion": "O 38%, Cd 30%, Cl 28%"}, {"frequency_cm-1": 218, "symmetry": "A′", "area_percent_of_strongest": 26, "kinetic_energy_and_motion": "O 70%, Cd 16%; stretches Cd–O"}, {"frequency_cm-1": 226, "symmetry": "A′", "area_percent_of_strongest": 25, "kinetic_energy_and_motion": "O 59%, Cd 16%; stretches Cd–O"}, {"frequency_cm-1": 242, "symmetry": "A′", "area_percent_of_strongest": 20, "kinetic_energy_and_motion": "O 46%, Cl 29%, Cd 19%"}, {"frequency_cm-1": 245, "symmetry": "A″", "area_percent_of_strongest": 12, "kinetic_energy_and_motion": "O 87%; turns BO₃ groups"}, {"frequency_cm-1": 251, "symmetry": "A″", "area_percent_of_strongest": 19, "kinetic_energy_and_motion": "O 51%, Cl 38%"}, {"frequency_cm-1": 254, "symmetry": "A′", "area_percent_of_strongest": 27, "kinetic_energy_and_motion": "O 83%; stretches Cd–O"}, {"frequency_cm-1": 277, "symmetry": "A″", "area_percent_of_strongest": 2, "kinetic_energy_and_motion": "O 75%; shifts BO₃ groups"}, {"frequency_cm-1": 280, "symmetry": "A″", "area_percent_of_strongest": 18, "kinetic_energy_and_motion": "O 83%; shifts BO₃ groups"}, {"frequency_cm-1": 281, "symmetry": "A′", "area_percent_of_strongest": 28, "kinetic_energy_and_motion": "O 75%, B 16%; shifts BO₃ groups"}, {"frequency_cm-1": 292, "symmetry": "A″", "area_percent_of_strongest": 7, "kinetic_energy_and_motion": "O 91%; turns BO₃ groups"}, {"frequency_cm-1": 296, "symmetry": "A′", "area_percent_of_strongest": 18, "kinetic_energy_and_motion": "O 56%, Cl 31%; stretches Cd–O"}, {"frequency_cm-1": 352, "symmetry": "A″", "area_percent_of_strongest": 8, "kinetic_energy_and_motion": "O 83%; stretches Cd–O"}, {"frequency_cm-1": 353, "symmetry": "A′", "area_percent_of_strongest": 10, "kinetic_energy_and_motion": "O 91%; turns BO₃ groups"}, {"frequency_cm-1": 367, "symmetry": "A′", "area_percent_of_strongest": 8, "kinetic_energy_and_motion": "O 77%; turns BO₃ groups"}, {"frequency_cm-1": 561, "symmetry": "A″", "area_percent_of_strongest": 3, "kinetic_energy_and_motion": "O 89%; bends BO₃ groups"}, {"frequency_cm-1": 562, "symmetry": "A′", "area_percent_of_strongest": 8, "kinetic_energy_and_motion": "O 91%; bends BO₃ groups"}, {"frequency_cm-1": 584, "symmetry": "A″", "area_percent_of_strongest": 2, "kinetic_energy_and_motion": "O 88%; bends BO₃ groups"}, {"frequency_cm-1": 590, "symmetry": "A′", "area_percent_of_strongest": "<1", "kinetic_energy_and_motion": "O 90%; bends BO₃ groups"}, {"frequency_cm-1": 605, "symmetry": "A′", "area_percent_of_strongest": 4, "kinetic_energy_and_motion": "O 89%; bends BO₃ groups"}, {"frequency_cm-1": 609, "symmetry": "A″", "area_percent_of_strongest": 12, "kinetic_energy_and_motion": "O 91%; bends BO₃ groups"}, {"frequency_cm-1": 716, "symmetry": "A′", "area_percent_of_strongest": 1, "kinetic_energy_and_motion": "B 78%, O 22%; bends BO₃ groups"}, {"frequency_cm-1": 717, "symmetry": "A″", "area_percent_of_strongest": "<1", "kinetic_energy_and_motion": "B 77%, O 23%; bends BO₃ groups"}, {"frequency_cm-1": 729, "symmetry": "A′", "area_percent_of_strongest": "<1", "kinetic_energy_and_motion": "B 76%, O 24%; bends BO₃ groups"}, {"frequency_cm-1": 921, "symmetry": "A″", "area_percent_of_strongest": 2, "kinetic_energy_and_motion": "O 99%; stretches B–O symmetrically"}, {"frequency_cm-1": 922, "symmetry": "A′", "area_percent_of_strongest": 18, "kinetic_energy_and_motion": "O 99%; stretches B–O symmetrically"}, {"frequency_cm-1": 946, "symmetry": "A′", "area_percent_of_strongest": 23, "kinetic_energy_and_motion": "O 100%; stretches B–O symmetrically"}, {"frequency_cm-1": 1186, "symmetry": "A′", "area_percent_of_strongest": 3, "kinetic_energy_and_motion": "B 74%, O 26%; stretches B–O antisymmetrically"}, {"frequency_cm-1": 1210, "symmetry": "A′", "area_percent_of_strongest": 5, "kinetic_energy_and_motion": "B 74%, O 26%; stretches B–O antisymmetrically"}, {"frequency_cm-1": 1213, "symmetry": "A″", "area_percent_of_strongest": 2, "kinetic_energy_and_motion": "B 74%, O 26%; stretches B–O antisymmetrically"}, {"frequency_cm-1": 1254, "symmetry": "A″", "area_percent_of_strongest": 10, "kinetic_energy_and_motion": "B 75%, O 25%; stretches B–O antisymmetrically"}, {"frequency_cm-1": 1275, "symmetry": "A′", "area_percent_of_strongest": 9, "kinetic_energy_and_motion": "B 71%, O 29%; stretches B–O antisymmetrically"}, {"frequency_cm-1": 1329, "symmetry": "A″", "area_percent_of_strongest": 6, "kinetic_energy_and_motion": "B 71%, O 29%; stretches B–O antisymmetrically"}], "optical_modes_by_where_symmetry_allows_them": {"Raman and infrared": "27A′ + 24A″"}, "mean_electronic_permittivity": 3.58}, "structure": {"cell": {"a": 8.208, "b": 16.065, "c": 3.487, "beta": 99.17}, "sites": [["Cd", "2a", 0, 0, 0], ["Cd", "4b", 0.0722, 0.3716, 0.2532], ["Cd", "4b", 0.1982, 0.1755, 0.6018], ["B", "2a", 0.332, 0, 0.6603], ["B", "4b", 0.3796, 0.3012, 0.0217], ["O", "2a", 0.1619, 0, 0.564], ["O", "4b", 0.0181, 0.1479, 0.0365], ["O", "4b", 0.2271, 0.3202, 0.8112], ["O", "4b", 0.3892, 0.2278, 0.2287], ["O", "4b", 0.4101, 0.076, 0.7047], ["Cl", "2a", 0.7615, 0, 0.3975]], "relaxed_in": "r²SCAN", "starting_structure": "a measured one from the Crystallography Open Database"}, "ground_state": {"method": "r²SCAN", "program": "dft", "energy_above_hull_meV_per_atom": 4, "magnetic_order": "none"}, "notes_on_the_results": {"notes": ["Its lines under 50 cm⁻¹ aren't counted among the strongest, in the shares or in the efficiencies. They lie close to the laser's own line, and their areas go nearly as the inverse square of an unsure frequency. As calculated, and in percent of the strongest line above 50 cm⁻¹, the area is 53 at 47 cm⁻¹.", "The line at 198 cm⁻¹ is 81% as strong as the strongest, so a small error could make them change places.", "In the vibration at 54 cm⁻¹, with the largest move of an atom taken as 0.1 Å, the first-order changes of length include −0.02 to +0.02 Å for Cd–O (2.17 to 2.44 Å long, and changing most at 2.31).", "For the three strongest lines above 50 cm⁻¹, the sites with at least 15% of the kinetic energy are: Cd3 (31%), Cd2 (21%) and O1 (20%) in the A″ line at 54 cm⁻¹; O5 (59%) in the A′ line at 198 cm⁻¹; Cl (40%), Cd2 (27%) and Cd1 (19%) in the A′ line at 140 cm⁻¹. An element's sites are numbered in the structure's order.", "With a least direct gap of only 2.53 eV in r²SCAN, the Raman strengths are rough, and in our test a gap of 1.2 eV gave ZnO the wrong strongest line. They grow fast as a gap narrows, so any error in the gap shows in them, and a laser of 2.33 eV that is near the real gap, or above it, gives other strengths, by resonance.", "Polar modes are given at their transverse frequencies, with only the Raman area that is scattered within about 15 cm⁻¹ of those. Their longitudinal and oblique waves scatter at other frequencies, up to 1338 cm⁻¹, and are left out of the lines, the total and the shares."]}, "run_times": {"this_property": ["r²SCAN DFPT Γ-point phonons, permittivity and Born charges with their ground state (18 atoms, 81 k-points, further k-points of its own for the field's response): 64 s on 16 vCPUs (AMD EPYC).", "r²SCAN DFPT Raman tensors and χ⁽²⁾ with their ground state (18 atoms, 63 k-points, further k-points of its own for the field's response): 3.4 min on 16 vCPUs (AMD EPYC).", "Together these used 71 vCPU-minutes."]}}